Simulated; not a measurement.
{"formula": "Ca2Al(SO4)2ClF2·4H2O", "space_group": "I4/m", "property": "refractive index and optical absorption", "method": {"name": "r²SCAN by independent particles, moved to HSE06's gap, without excitons, local fields, phonons or spin–orbit coupling", "program": "dft", "known_error": "In our tests on 54 crystals with direct gaps over 1.2 eV, it missed the refractive index measured below the gap by 3% on average, while Abbe numbers were about a quarter too high, and absorption near the edge was often only half the measured."}, "notes": ["The onsets share the error of HSE06's gap. In our tests on 19 crystals other than halides to which it gave over 6 eV, HSE06 missed the measured gap, mostly an edge of absorption, by 0.65 eV on average, and was usually too narrow.", "The remaining notes are on the crystal's structure and ground state.", "The gap in r²SCAN is typically 20 to 30% too narrow, by our tests."], "values": {"refractive_index_at_long_wavelengths": 1.54, "electronic_permittivity": 2.38, "refractive_index_at_589_nm": 1.55, "refractive_index_at_589_nm_by_polarisation": {"across c": 1.54, "along c": 1.59}, "birefringence_at_long_wavelengths": 0.051, "birefringence_at_589_nm": 0.053, "abbe_number": 76, "onset_of_direct_absorption_at_1_per_μm_eV": 7.42, "onset_above_band_gap_eV": 0.15, "onset_of_direct_absorption_at_10_per_μm_eV": 8.59, "direct_absorption_at_589_nm_per_μm": 0, "efficiency_of_an_ideal_solar_cell_0.5_μm_thick_by_direct_absorption_percent": 0.0}, "structure": {"cell": {"a": 6.842, "c": 13.266}, "sites": [["Ca", "4e", 0, 0, 0.2997], ["Al", "2a", 0, 0, 0], ["H", "16i", 0.1062, 0.3371, 0.0601], ["S", "4d", 0, 0.5, 0.25], ["Cl", "2b", 0, 0, 0.5], ["O", "8h", 0.0502, 0.2759, 0], ["O", "16i", 0.067, 0.6631, 0.3148], ["F", "4e", 0, 0, 0.1323]], "relaxed_in": "r²SCAN", "starting_structure": "a measured one from the Crystallography Open Database"}, "ground_state": {"method": "r²SCAN", "program": "dft", "energy_above_hull_meV_per_atom": 2, "magnetic_order": "none"}, "notes_on_the_results": {"notes": ["Every transition is moved up by 0.96 eV, which makes the least direct gap 7.30 eV, as in HSE06. The band gap in HSE06 is 7.27 eV, and without phonons nothing is absorbed between the two.", "The transition across r²SCAN's least direct gap, at Γ, is allowed: its Kane energy 2|p|²/m is 1.19 eV, as a mean over polarisations (1.8 across c and 0.00 along c). That is summed over the 2 transitions within about 0.03 eV of the lowest.", "Some polarisation reaches 1 per μm at 7.35 eV, and at 8.07 eV all of them do, a spread of 0.72 eV. By axis, it is first reached at 7.35 eV across c and 8.07 eV along c.", "Up to 14 eV, the mean ε₂, smoothed, has peaks of 1.5 at 8.8 eV and 3.5 at 11.2 eV."]}, "run_times": {"this_property": ["HSE06 single point with band energies (28 atoms, 16 k-points, bands at 2 k-points): 23 s on 16 vCPUs (AMD EPYC).", "r²SCAN single point with independent-particle optics, 2 runs (28 atoms, 4×4×4 k-mesh): 20 s (1 k-point for the optics, 62 empty bands) and 4.3 min (87 empty bands) on 4 vCPUs (AMD EPYC).", "Together these used 25 vCPU-minutes."]}}